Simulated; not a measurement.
{"formula": "Cs3CdCl5", "space_group": "I4/mcm", "property": "surface energy and band edges", "of": {"face": "(1 1 0)", "termination": "half a plane of Cs2Cl2, with CsCl2 at 1.23 Å beneath it as cut"}, "method": {"name": "r²SCAN+rVV10 on a slab, with HSE06 for the band edges that are marked so", "program": "dft", "known_error": "In our tests on ten faces, ionisation energies were on average 0.4 eV off in HSE06 and 0.8 in r²SCAN, and up to 1.1 and 1.7 too low (MgO), and seven faces' affinities 0.3 and 0.4 eV off on average, and up to 0.9 and 1.2; the surface energy is untested."}, "notes": ["The band edges are the crystal's own, and leave out the face's states in the gap.", "The cut leaves half of one plane on each side, and a face that ends in a whole plane can have very different values.", "The cut breaks 18.6 Cs–Cl (3.36 to 3.80 Å) bonds per nm², for the two new faces together.", "The slab is bare and stoichiometric. A learned potential (PET-OMat) chose its cut and starting positions, from which r²SCAN+rVV10 relaxed it, with its middle held. A reconstruction may have been missed.", "The remaining notes are on the crystal's structure and ground state.", "The gap of a halide in r²SCAN+rVV10 is typically 25 to 35% too narrow, by our tests."], "structure": {"cell": {"a": 9.035, "c": 15.183}, "sites": [["Cs", "4a", 0, 0, 0.25], ["Cs", "8h", 0.156, 0.656, 0], ["Cd", "4b", 0, 0.5, 0.25], ["Cl", "4c", 0, 0, 0], ["Cl", "16l", 0.1532, 0.6532, 0.3479]], "relaxed_in": "r²SCAN+rVV10", "starting_structure": "a calculated one from the Materials Cloud three-dimensional crystals database, as copied in the data set Massive Atomic Diversity", "slab": {"atoms": 54, "thickness_A": 19.2, "surface_cell": {"a": 9.92, "b": 9.92, "gamma": 99.8}}}, "values": {"surface_energy_J_per_m2": 0.3, "ionisation_energy_eV": 6.26, "electron_affinity_eV": 2.13, "ionisation_energy_hse06_eV": 6.83, "electron_affinity_hse06_eV": 1.85, "gap_at_face_eV": 3.88, "filled_surface_states_above_valence_top_eV": 0.25, "tensile_surface_stress_averaged_over_directions_N_per_m": -0.1, "outer_atoms_move_out_from_slab_middle_A": {"Cs": -0.22, "Cl": 0.09}}, "ground_state": {"method": "r²SCAN+rVV10", "program": "dft", "energy_above_hull_meV_per_atom": 28, "magnetic_order": "none"}, "notes_on_the_results": {"notes": ["Another cut of this face gives 0.28 J/m², as the mean of its two sides."]}, "run_times": {"this_property": ["The learned potential PET-OMat, first guess at the structure, which DFT may not use (18 atoms): 15 s on 4 vCPUs (Intel Xeon).", "The learned potential PET-OMat, screening and relaxations of candidate slabs, 3 runs (at most 128 atoms): from 93 s (1 face) to 8.9 min (12 faces) on 16 vCPUs (AMD EPYC), summing to 14 min.", "r²SCAN+rVV10 relaxation in a fixed cell, 10 runs (cell with vacuum): from 18 s (36 atoms, 4 k-points, 4 steps) to 88 s (72 atoms, 2 k-points, 5 steps) on 16 vCPUs (AMD EPYC), summing to 9.3 min.", "r²SCAN+rVV10 single point, 17 runs: from 13 s (54 atoms, 2 k-points, cell with vacuum) to 2.0 min (108 atoms, 6 k-points, cell with vacuum) on 16 vCPUs (AMD EPYC), summing to 11 min.", "r²SCAN+rVV10 single point, 2 runs (18 atoms, 36 k-points): 21 to 22 s each on 4 vCPUs (Intel Xeon).", "r²SCAN+rVV10 single point with band energies, 5 runs (cell with vacuum): from 54 s (54 atoms, 9 k-points, bands at 10 k-points) to 4.7 min (108 atoms, 6 k-points, bands at 14 k-points) on 16 vCPUs (AMD EPYC), summing to 11 min.", "r²SCAN+rVV10 single point with band energies, 2 runs (18 atoms, bands at 1 k-point): 10 s (2×2×2 k-mesh) and 11 s (16 k-points) on 4 vCPUs (Intel Xeon).", "HSE06 single point with band energies (18 atoms, 2×2×2 k-mesh, bands at 1 k-point): 16 s on 16 vCPUs (AMD EPYC).", "HSE06 single point, 5 runs (cell with vacuum): from 53 s (54 atoms, 2 k-points) to 3.5 min (72 atoms, 2 k-points) on 16 vCPUs (AMD EPYC), summing to 8.0 min.", "Together these used 14 vCPU-hours.", "These runs were for 5 cuts of its faces together."]}}